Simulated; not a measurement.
{"series": "Selective deposition: each inhibitor on amorphous TiO₂ with 4.1 OH per nm²", "what_changes": "the inhibitor", "about": "These values are gathered from the members' own records, and the series may have further members that aren't given here. A pair of members is compared in the methods that have both. The methods disagree on it if two put it in opposite orders, each by more than any stated margin, and it's otherwise too close to tell if one is within that margin. Signs are counted likewise. A percentage is null where the mean size is within the margin. Agreement between methods doesn't show that they're right.", "quantities": [{"quantity": "the whole molecule's adsorption energy, in eV", "methods_and_checks": ["Plane-wave PAW DFT on slabs in the DFT code. Learned potentials proposed the structures, r²SCAN+rVV10 converged them, and any other method is a single point on those. Energies have no zero-point terms. The fastest of the searched reactions is taken for each member, by transition-state theory at 250 °C and 10 Pa, so its sort can change along the series. No rate can exceed the gas's collisions with a site. A star marks what is bound to the surface, and an amorphous face is one small patch, whose sites may not be typical. A product can fall back until its by-product leaves, or until a further step uses it up, which is assumed to take a second. An H atom that splits off an arriving molecule on a metal is assumed not to return. This method's transition states missed our check against measurements: r²SCAN+rVV10 put 18 of 19, mostly of small molecules on silicon and metals, lower against the gas than experiments do, and was off by 0.38 eV on average (76% of their mean size, or 3.7 decades in a rate at 250 °C), and rev-vdW-DF2 by 0.30 eV (59%). A second check judged r²SCAN+rVV10's mean errors by pass marks that we fixed beforehand. Its measurements are mostly of small molecules, and its desorptions mostly of weakly bound ones, near 200 K. The 55 free-energy barriers to desorption from metals were 22% off, mostly too high, which passes, but is no better than guessing one value for all (rev-vdW-DF2 was 30% off, mostly too low, and misses). Without Au and Ag r²SCAN+rVV10's error is 32%, which would miss. The 31 on bare oxides and graphite were 18% off, which passes (rev-vdW-DF2 was 29% off, and misses). The 20 prefactors of desorption were 1.5 decades off, mostly too high, which only just passes, but is no better than guessing one value for all. The 16 free-energy barriers to a first reaction on metals were 26% off, mostly too low, which misses (rev-vdW-DF2 was 26% off, mostly too low, and misses). The 14 free-energy barriers to a layer's decomposition on metals were 51% off, mostly too high, which misses, and is no better than guessing one value for all (rev-vdW-DF2 was 50% off, and misses). The worst was four times too high, in a perfect layer that left its fragments no free site, and 3 more layers gave no value. The 10 chances that a precursor reacts at a collision were 4.2 decades off, too high in 8, which misses, and is no better than guessing one value for all (rev-vdW-DF2 was 4.0 decades off, too high in 8, and misses). About half of those references are our estimates from the dose that saturates a face, whereas the calculation is for its best site. The 12 chances that H₂ or CH₄ reacts at a collision with a metal were 1.6 decades off, too high in 12, which passes (rev-vdW-DF2 was 1.0 decades off, too high in 10, and passes). The 43 full layers' densities were 27% off, which misses. On metals the outcome was right for 42 of 43 molecules that react on heating, and 18 of 27 that leave whole, which misses. Another 5 of its slowest cases hadn't ended. No rate was checked for a precursor of Mo, Ru or Hf, on a native oxide, or for any precursor on a layer. These are calculated steps on ideal slabs, and no forecast of whether or where a film grows, even where the methods agree. A rule that we built on such steps called 22 of 50 published cases of selective deposition rightly (44%), where always saying “no selectivity” gets 25."], "members": [{"member": "AcOH [acetic acid]", "r²SCAN+rVV10": -1.35, "rev-vdW-DF2": -1.17, "optB88-vdW": -1.28, "HSE06-D3(BJ)": -1.32, "ωB97M-V": -1.28}, {"member": "BuPO₃H₂ [butylphosphonic acid]", "r²SCAN+rVV10": -2.2, "rev-vdW-DF2": -1.96, "optB88-vdW": -2.23, "HSE06-D3(BJ)": -2.33, "ωB97M-V": -2.18}, {"member": "Si(nPr)(OMe)₃ [trimethoxy(propyl)silane]", "r²SCAN+rVV10": -1.39, "rev-vdW-DF2": -1.17, "optB88-vdW": -1.49, "HSE06-D3(BJ)": -1.49, "ωB97M-V": -1.43}, {"member": "SiMe₂(NMe₂)₂ [bis(dimethylamino)dimethylsilane]", "r²SCAN+rVV10": -1.38, "rev-vdW-DF2": -1.15, "optB88-vdW": -1.41, "HSE06-D3(BJ)": -1.32, "ωB97M-V": -1.38}, {"member": "SiMe₃(NMe₂) [(dimethylamino)trimethylsilane]", "r²SCAN+rVV10": -1.22, "rev-vdW-DF2": -0.99, "optB88-vdW": -1.27, "HSE06-D3(BJ)": -1.28, "ωB97M-V": -1.29}, {"member": "aniline", "r²SCAN+rVV10": -1.3, "rev-vdW-DF2": -1.12, "optB88-vdW": -1.36, "HSE06-D3(BJ)": -1.45, "ωB97M-V": -1.37}, {"member": "hexyne [3-hexyne]", "r²SCAN+rVV10": -0.94, "rev-vdW-DF2": -0.84, "optB88-vdW": -1.09, "HSE06-D3(BJ)": -1.08, "ωB97M-V": -0.97}, {"member": "pyridine", "r²SCAN+rVV10": -1.39, "rev-vdW-DF2": -1.22, "optB88-vdW": -1.4, "HSE06-D3(BJ)": -1.44, "ωB97M-V": -1.41}]}, {"quantity": "the energy of the fastest reaction's top, from the reactants, in eV", "methods_and_checks": ["Plane-wave PAW DFT on slabs in the DFT code. Learned potentials proposed the structures, r²SCAN+rVV10 converged them, and any other method is a single point on those. Energies have no zero-point terms. The fastest of the searched reactions is taken for each member, by transition-state theory at 250 °C and 10 Pa, so its sort can change along the series. No rate can exceed the gas's collisions with a site. A star marks what is bound to the surface, and an amorphous face is one small patch, whose sites may not be typical. A product can fall back until its by-product leaves, or until a further step uses it up, which is assumed to take a second. An H atom that splits off an arriving molecule on a metal is assumed not to return. This method's transition states missed our check against measurements: r²SCAN+rVV10 put 18 of 19, mostly of small molecules on silicon and metals, lower against the gas than experiments do, and was off by 0.38 eV on average (76% of their mean size, or 3.7 decades in a rate at 250 °C), and rev-vdW-DF2 by 0.30 eV (59%). A second check judged r²SCAN+rVV10's mean errors by pass marks that we fixed beforehand. Its measurements are mostly of small molecules, and its desorptions mostly of weakly bound ones, near 200 K. The 55 free-energy barriers to desorption from metals were 22% off, mostly too high, which passes, but is no better than guessing one value for all (rev-vdW-DF2 was 30% off, mostly too low, and misses). Without Au and Ag r²SCAN+rVV10's error is 32%, which would miss. The 31 on bare oxides and graphite were 18% off, which passes (rev-vdW-DF2 was 29% off, and misses). The 20 prefactors of desorption were 1.5 decades off, mostly too high, which only just passes, but is no better than guessing one value for all. The 16 free-energy barriers to a first reaction on metals were 26% off, mostly too low, which misses (rev-vdW-DF2 was 26% off, mostly too low, and misses). The 14 free-energy barriers to a layer's decomposition on metals were 51% off, mostly too high, which misses, and is no better than guessing one value for all (rev-vdW-DF2 was 50% off, and misses). The worst was four times too high, in a perfect layer that left its fragments no free site, and 3 more layers gave no value. The 10 chances that a precursor reacts at a collision were 4.2 decades off, too high in 8, which misses, and is no better than guessing one value for all (rev-vdW-DF2 was 4.0 decades off, too high in 8, and misses). About half of those references are our estimates from the dose that saturates a face, whereas the calculation is for its best site. The 12 chances that H₂ or CH₄ reacts at a collision with a metal were 1.6 decades off, too high in 12, which passes (rev-vdW-DF2 was 1.0 decades off, too high in 10, and passes). The 43 full layers' densities were 27% off, which misses. On metals the outcome was right for 42 of 43 molecules that react on heating, and 18 of 27 that leave whole, which misses. Another 5 of its slowest cases hadn't ended. No rate was checked for a precursor of Mo, Ru or Hf, on a native oxide, or for any precursor on a layer. These are calculated steps on ideal slabs, and no forecast of whether or where a film grows, even where the methods agree. A rule that we built on such steps called 22 of 50 published cases of selective deposition rightly (44%), where always saying “no selectivity” gets 25."], "members": [{"member": "AcOH [acetic acid]", "note": "OH* + AcOH → OAc* + H₂O. In r²SCAN+rVV10 its products lie 0.40 eV above that top, which can matter more to its rate.", "r²SCAN+rVV10": -1.16, "rev-vdW-DF2": -0.95, "optB88-vdW": -1.05, "HSE06-D3(BJ)": -1.05, "ωB97M-V": -1.01}, {"member": "BuPO₃H₂ [butylphosphonic acid]", "note": "OH* + BuPO₃H₂ → O₂P(OH)Bu* + H₂O. A path with no barrier was found. Bonds other than its own changed too, and the energies include that."}, {"member": "Si(nPr)(OMe)₃ [trimethoxy(propyl)silane]", "note": "O–H* + Si(nPr)(OMe)₃ → O–Si(nPr)(OMe)₂* + MeOH. One of its bonds parts where no saddle was located, so its saddle is that of another stage. Its saddle is very loose, or another motion's. In r²SCAN+rVV10 its products lie 0.42 eV above that top, which can matter more to its rate.", "r²SCAN+rVV10": -0.78, "rev-vdW-DF2": -0.55, "optB88-vdW": -0.92, "HSE06-D3(BJ)": -0.9}, {"member": "SiMe₂(NMe₂)₂ [bis(dimethylamino)dimethylsilane]", "note": "O–H* + SiMe₂(NMe₂)₂ → O–SiMe₂(NMe₂)* + HNMe₂. Its saddle is very loose, or another motion's.", "r²SCAN+rVV10": -1.03, "rev-vdW-DF2": -0.82, "optB88-vdW": -1.11}, {"member": "SiMe₃(NMe₂) [(dimethylamino)trimethylsilane]", "note": "O–H* + SiMe₃(NMe₂) → O–SiMe₃* + HNMe₂.", "r²SCAN+rVV10": -0.81, "optB88-vdW": -1.01, "HSE06-D3(BJ)": -0.92}, {"member": "aniline", "note": "OH* + aniline → NHPh* + H₂O. In r²SCAN+rVV10 its products lie 0.26 eV above that top, which can matter more to its rate.", "r²SCAN+rVV10": -0.2, "rev-vdW-DF2": -0.07, "optB88-vdW": -0.25, "HSE06-D3(BJ)": -0.37, "ωB97M-V": -0.09}, {"member": "hexyne [3-hexyne]", "note": "O–H* + hexyne → O–(hexyne·H)*. Its saddle is very loose, or another motion's.", "r²SCAN+rVV10": 0.12, "rev-vdW-DF2": 0.11, "optB88-vdW": -0.13, "HSE06-D3(BJ)": 0.09, "ωB97M-V": 0.28}, {"member": "pyridine", "note": "pyridine → C₅H₅N(H)*, with what it took from the face in brackets. A path with no barrier was found."}]}, {"quantity": "the fastest reaction's barrier from the bound molecule, in eV"}, {"quantity": "the fastest reaction's effective free-energy barrier G at 250 °C and 10 Pa, in eV, such that its rate for a site is (kT/h) exp(−G/kT)", "methods_and_checks": ["Plane-wave PAW DFT on slabs in the DFT code. Learned potentials proposed the structures, r²SCAN+rVV10 converged them, and any other method is a single point on those. Energies have no zero-point terms. The fastest of the searched reactions is taken for each member, by transition-state theory at 250 °C and 10 Pa, so its sort can change along the series. No rate can exceed the gas's collisions with a site. A star marks what is bound to the surface, and an amorphous face is one small patch, whose sites may not be typical. A product can fall back until its by-product leaves, or until a further step uses it up, which is assumed to take a second. An H atom that splits off an arriving molecule on a metal is assumed not to return. This method's transition states missed our check against measurements: r²SCAN+rVV10 put 18 of 19, mostly of small molecules on silicon and metals, lower against the gas than experiments do, and was off by 0.38 eV on average (76% of their mean size, or 3.7 decades in a rate at 250 °C), and rev-vdW-DF2 by 0.30 eV (59%). A second check judged r²SCAN+rVV10's mean errors by pass marks that we fixed beforehand. Its measurements are mostly of small molecules, and its desorptions mostly of weakly bound ones, near 200 K. The 55 free-energy barriers to desorption from metals were 22% off, mostly too high, which passes, but is no better than guessing one value for all (rev-vdW-DF2 was 30% off, mostly too low, and misses). Without Au and Ag r²SCAN+rVV10's error is 32%, which would miss. The 31 on bare oxides and graphite were 18% off, which passes (rev-vdW-DF2 was 29% off, and misses). The 20 prefactors of desorption were 1.5 decades off, mostly too high, which only just passes, but is no better than guessing one value for all. The 16 free-energy barriers to a first reaction on metals were 26% off, mostly too low, which misses (rev-vdW-DF2 was 26% off, mostly too low, and misses). The 14 free-energy barriers to a layer's decomposition on metals were 51% off, mostly too high, which misses, and is no better than guessing one value for all (rev-vdW-DF2 was 50% off, and misses). The worst was four times too high, in a perfect layer that left its fragments no free site, and 3 more layers gave no value. The 10 chances that a precursor reacts at a collision were 4.2 decades off, too high in 8, which misses, and is no better than guessing one value for all (rev-vdW-DF2 was 4.0 decades off, too high in 8, and misses). About half of those references are our estimates from the dose that saturates a face, whereas the calculation is for its best site. The 12 chances that H₂ or CH₄ reacts at a collision with a metal were 1.6 decades off, too high in 12, which passes (rev-vdW-DF2 was 1.0 decades off, too high in 10, and passes). The 43 full layers' densities were 27% off, which misses. On metals the outcome was right for 42 of 43 molecules that react on heating, and 18 of 27 that leave whole, which misses. Another 5 of its slowest cases hadn't ended. No rate was checked for a precursor of Mo, Ru or Hf, on a native oxide, or for any precursor on a layer. These are calculated steps on ideal slabs, and no forecast of whether or where a film grows, even where the methods agree. A rule that we built on such steps called 22 of 50 published cases of selective deposition rightly (44%), where always saying “no selectivity” gets 25."], "members": [{"member": "AcOH [acetic acid]", "note": "OH* + AcOH → OAc* + H₂O. In r²SCAN+rVV10 its products lie 0.40 eV above that top, which can matter more to its rate. In r²SCAN+rVV10 that rate is 10^4.5 s⁻¹."}, {"member": "BuPO₃H₂ [butylphosphonic acid]", "note": "OH* + BuPO₃H₂ → O₂P(OH)Bu* + H₂O. A path with no barrier was found. Bonds other than its own changed too, and the energies include that. In r²SCAN+rVV10 that rate is 10^4.3 s⁻¹."}, {"member": "Si(nPr)(OMe)₃ [trimethoxy(propyl)silane]", "note": "O–H* + Si(nPr)(OMe)₃ → O–Si(nPr)(OMe)₂* + MeOH. One of its bonds parts where no saddle was located, so its saddle is that of another stage. Its saddle is very loose, or another motion's. In r²SCAN+rVV10 its products lie 0.42 eV above that top, which can matter more to its rate. In r²SCAN+rVV10 that rate is 10^2.4 s⁻¹.", "rev-vdW-DF2": 1.33, "optB88-vdW": 0.98, "HSE06-D3(BJ)": 0.99, "ωB97M-V": 1.0}, {"member": "SiMe₂(NMe₂)₂ [bis(dimethylamino)dimethylsilane]", "note": "O–H* + SiMe₂(NMe₂)₂ → O–SiMe₂(NMe₂)* + HNMe₂. Its saddle is very loose, or another motion's. In r²SCAN+rVV10 that rate is 10^2.8 s⁻¹.", "r²SCAN+rVV10": 1.06, "rev-vdW-DF2": 1.28, "optB88-vdW": 0.99, "HSE06-D3(BJ)": 1.0}, {"member": "SiMe₃(NMe₂) [(dimethylamino)trimethylsilane]", "note": "O–H* + SiMe₃(NMe₂) → O–SiMe₃* + HNMe₂. In r²SCAN+rVV10 that rate is 10^3.8 s⁻¹.", "r²SCAN+rVV10": 0.96, "rev-vdW-DF2": 1.02}, {"member": "aniline", "note": "OH* + aniline → NHPh* + H₂O. In r²SCAN+rVV10 its products lie 0.26 eV above that top, which can matter more to its rate. In r²SCAN+rVV10 that rate is 10^0.9 s⁻¹.", "rev-vdW-DF2": 1.39, "optB88-vdW": 1.21, "HSE06-D3(BJ)": 1.09, "ωB97M-V": 1.36}, {"member": "hexyne [3-hexyne]", "note": "O–H* + hexyne → O–(hexyne·H)*. Its saddle is very loose, or another motion's. No value is given, since a reaction is crossed far faster than any lasts, so that the rate would rest on what happens next."}, {"member": "pyridine", "note": "pyridine → C₅H₅N(H)*, with what it took from the face in brackets. A path with no barrier was found. No value is given, since a reaction is crossed far faster than any lasts, so that the rate would rest on what happens next."}]}]}